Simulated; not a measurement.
{"formula": "La2OSeF2", "space_group": "R-3m", "property": "doping limits", "method": {"name": "r²SCAN supercells of the charged native defects, at one k-point, corrected for their size, and set against HSE06's band edges", "program": "VASP 6.6.1, with our DFT code for the band edges and the permittivity, and pydefect 0.10.1 for the correction", "known_error": "Where two crystals' limits differed by 0.75 eV or more, the one with the lower value had reached the higher measured carrier density in 26 of 26 p-type pairs, mostly against three oxides, and 36 of 47 n-type ones, and in wide gaps the limits can be too hopeful by 0.7 eV or more."}, "notes": ["The limits are from vacancies of La, O, Se and F; interstitial La, O, Se and F; the antisites F on O, F on Se, F on La, O on La, Se on La, La on F, La on O, La on Se, O on F and Se on F. Net charges are in brackets, with any spin. With its electrons paired, each is taken at its usual charges, or, if it has none, at growing charges of both signs, up to one that is too great for it, and beyond 4 only as far as its ions' full charges lead. Unpaired electrons are tried where one of those states has a level for them. A listed state needn't be the defect's stable one anywhere in the gap, and at a high charge may include carriers that the host traps beside it. The supercell has 84 atoms, and its images lie 11.0 Å apart. There, at one mean-value k-point, away from Γ, VASP relaxed 146 defect structures with PBEsol, and then, with r²SCAN, each defect's best at each charge that it held. A relaxation stops, often at its first step in the second functional, once it is predicted to gain under 4 meV more in the first or 8 meV in the second, and that gain is counted. One that runs out of steps may have up to 50 meV left. The size correction (after Kumagai and Oba) uses a static permittivity of 15.7 to 15.9 by axis.", "A limit is the Fermi level at which the first of these native defects costs nothing, and says nothing of whether a dopant dissolves or is shallow. The growth may be as rich in F as the element is at 0 K, and isn't limited by the hot gas.", "The remaining notes are on the crystal's structure and ground state.", "The gap in r²SCAN is typically 20 to 30% too narrow, by our tests."], "caution": "Some of these results are doubtful; see the notes after them.", "structure": {"cell": {"a": 4.154, "c": 44.643}, "sites": [["La", "6c", 0, 0, 0.1332], ["La", "6c", 0, 0, 0.2934], ["O", "6c", 0, 0, 0.1862], ["Se", "6c", 0, 0, 0.4207], ["F", "6c", 0, 0, 0.0358], ["F", "6c", 0, 0, 0.348]], "relaxed_in": "r²SCAN", "starting_structure": "a calculated one from the Open Quantum Materials Database"}, "values": {"host_band_gap_eV": 3.76, "n_type_limit_below_conduction_band_eV": 0.71, "growth_for_these_limits": "the best for each doping", "are_only_lower_bounds": true}, "ground_state": {"method": "r²SCAN", "program": "our DFT code", "energy_above_hull_meV_per_atom": 16, "magnetic_order": "none"}, "notes_on_the_results": {"notes": ["Aligned by the mean electrostatic potential, HSE06's valence-band top lies 0.31 eV below r²SCAN's, and its conduction-band bottom 0.37 eV above r²SCAN's, whose gap is 3.08 eV with the supercell's settings. The chemical potentials are bounded by the crystal's competing phases, calculated in our DFT code with r²SCAN at 0 K, and by O₂ at 1000 K and 1 bar, with free energies from CODATA and the NIST-JANAF tables. Any lower form of its own formula is ignored. These energies put the crystal 2 meV per atom above its competing phases of other formulas, which is within the functional's error, so it is taken as level with them, which narrows the chemical potentials' range or fixes them.", "p-type limit: not settled, since a calculation gave no energy for interstitial F (+), which might pin first. The structures that did settle put it at 1.07 eV or more, counted from the valence-band top into the gap. With the Fermi level at that value, F on O (+) costs nothing. This is with chemical potentials, counted from the elements at 0 K, of −5.44 eV for La, −2.82 eV for O, −0.46 eV for Se and −4.21 eV for F, in equilibrium with solid La₂SeF₄ (structure by analogy), solid La₂O₂Se from the Materials Project, solid LaOF from the Materials Project and solid La₄O₄Se₃ from the Materials Project. The limit depends on how stable solid La₂SeF₄ really is, for which only a predicted structure was used.", "In that growth, with the Fermi level at the valence-band top, the formation energies, in the order in which the donors would pin it, are −1.07 eV for F on O (+), −0.91 eV for the F vacancy (+), −0.97 eV for the O vacancy (2+), −0.36 eV for the Se vacancy (2+), −0.15 eV for F on Se (+), 0.56 eV for La on F (4+), 2.04 eV for interstitial La (3+), 3.96 eV for La on Se (4+, spin 1/2), 1.04 eV for the O vacancy (+, spin 1/2), 3.33 eV for La on F (3+, spin 1/2), 4.57 eV for La on O (4+, spin 1/2), 3.51 eV for Se on La (2+, spin 1/2), 5.69 eV for La on Se (3+, spin 1), 3.85 eV for F on La (2+), 6.01 eV for La on O (3+), 4.12 eV for interstitial La (2+, spin 1/2), 6.54 eV for O on La (3+), 6.41 eV for La on F (2+, spin 1), 3.33 eV for Se on La (+), 7.95 eV for La on Se (2+, spin 1/2), 8.28 eV for La on O (2+, spin 1/2), 9.03 eV for La on F (+, spin 1/2), 10.39 eV for La on O (+, spin 1) and 10.83 eV for La on Se (+, spin 1). Where a defect costs more at a greater charge, by these energies it never takes that charge with the Fermi level in the gap. For the Se vacancy (+) there is only a rough estimate from PBEsol, by which it would pin the Fermi level later. F on O (+) has 4 La at 2.52 to 2.60 Å and 3 O at 2.91 Å, where O had 4 La at 2.37 to 2.48 Å and 3 O at 2.97 Å.", "n-type limit: 0.71 eV, counted from the conduction-band bottom into the gap. With the Fermi level there, O on F (−) costs nothing. This is with chemical potentials, counted from the elements at 0 K, of −1.29 eV for La, −5.59 eV for O, −3.22 eV for Se and −5.60 eV for F, in equilibrium with solid La₂SeF₄ (structure by analogy), solid La₂O₂Se from the Materials Project, solid LaOF from the Materials Project and solid LaSe from the Materials Project.", "In that growth, with the Fermi level at the conduction-band bottom, the formation energies, in the order in which the acceptors would pin it, are −0.71 eV for O on F (−), −0.63 eV for interstitial F (−), −0.49 eV for interstitial O (2−), 0.44 eV for F on La (4−), 0.61 eV for the La vacancy (3−), 1.20 eV for O on La (5−), 0.40 eV for the F vacancy (−), 2.32 eV for Se on La (5−), 3.56 eV for Se on La (4−, spin 1/2), 1.81 eV for interstitial Se (2−), 4.34 eV for O on La (4−, spin 1/2), 3.67 eV for F on La (3−, spin 1/2), 1.33 eV for the Se vacancy (−, spin 1/2), 4.13 eV for Se on La (3−), 1.89 eV for Se on F (−), 3.94 eV for the La vacancy (2−, spin 1/2), 6.21 eV for O on La (3−), 4.62 eV for La on O (2−, spin 1/2), 7.46 eV for La on Se (3−), 6.00 eV for La on Se (2−, spin 3/2), 6.88 eV for Se on La (2−, spin 1/2), 4.29 eV for interstitial Se (−, spin 1/2), 8.71 eV for F on La (2−), 9.20 eV for O on La (2−, spin 1/2), 4.96 eV for La on O (−), 7.05 eV for La on Se (−), 8.31 eV for Se on La (−) and 11.79 eV for O on La (−). Where a defect costs more at a greater charge, by these energies it never takes that charge with the Fermi level in the gap. O on F (−) has 3 La at 2.26 Å and 3 F at 2.68 Å, where F had 3 La at 2.41 Å and 3 F at 2.58 Å.", "HSE06 often falls short in a gap this wide. DD-RSH-CAM, a hybrid whose exact exchange follows the crystal's screening in r²SCAN, puts the band edges 4.5 eV apart, by our DFT code and without spin–orbit coupling. In oxides that is often 0.5 eV or more too wide. With its edges in place of HSE06's, the same defects would give an n-type limit of 1.07 eV. In our tests on four oxides and nitrides, published n-type limits lay within about 0.2 eV of DD-RSH-CAM's, and three p-type ones between the two hybrids'.", "F on La (4+), F on La (3+) and Se on La (3+) are left out, since each doesn't hold that charge here, and takes electrons from the valence band or from distant atoms. The Se vacancy (2−), La on F (2−), La on F (−) and La on O (3−) are left out, since each doesn't hold that charge here, and gives electrons to the conduction band or to distant atoms. F on La (+), O on La (+), O on La (2+), La on O (5+), La on Se (5+), F on La (−) and La on Se (4−) are left out, since each gave no energy, so a limit may in truth lie deeper in the gap. Whether a defect holds a charge was tested only in PBEsol or r²SCAN, so a state that is left out might be held with the Fermi level between r²SCAN's band edge and HSE06's. One of the runs for each of F on La (2+), F on La (4+), O on La (3+), La on F (2+, spin 1), La on O (2+, spin 1/2), La on Se (3+, spin 1), F on La (2−), F on La (4−), F on La (3−, spin 1/2), O on La (−), O on La (3−), O on La (5−), O on La (2−, spin 1/2), La on Se (−) and La on Se (3−) gave no usable energy, so a cheaper form may have been missed. A hole or an electron in a wide orbital that is made of a band's own states is taken to move with that band's edge from r²SCAN to HSE06. The formation energies above include that change, which is 0.31 eV for Se on La (2+, spin 1/2), 0.31 eV for the La vacancy (2−, spin 1/2), 0.31 eV for F on La (3−, spin 1/2), 0.31 eV for O on La (4−, spin 1/2) and 0.74 eV for La on Se (3−).", "The remaining notes are on the crystal's structure and ground state.", "The crystal lies 16 meV per atom above another structure of this formula, one from OQMD in space group P6_3/m."]}, "run_times": {"this_property": ["Our DFT code, r²SCAN single point (12 atoms, 49 k-points): 5 s on 4 vCPUs (AMD EPYC).", "Our DFT code, HSE06 single point with band energies (12 atoms, 25 k-points, bands at 3 k-points): 45 s on 16 vCPUs (AMD EPYC).", "Our DFT code, r²SCAN single point with band energies (12 atoms, 100 k-points, bands at 4 k-points): 11 s on 4 vCPUs (AMD EPYC).", "Our DFT code, r²SCAN DFPT Γ-point phonons, permittivity and Born charges with their ground state (12 atoms, 49 k-points, further k-points of its own for the field's response): 29 s on 16 vCPUs (AMD EPYC).", "pydefect, finite-size charge corrections, 166 runs: 2 to 3 s each on 4 vCPUs, summing to 5.9 min.", "Our DFT code, r²SCAN DFPT permittivity and Born charges with their ground state (12 atoms, 49 k-points, further k-points of its own for the field's response): 17 s on 16 vCPUs (AMD EPYC).", "Our DFT code, RPA@r²SCAN dielectric matrix at one q-point with its ground state (12 atoms, 4 k-points, 927 empty bands, 150 eV screening cutoff): 15 s on 16 vCPUs (AMD EPYC).", "Our DFT code, DD-RSH-CAM single point (12 atoms, 25 k-points): 31 s on 16 vCPUs (AMD EPYC).", "Our DFT code, DD-RSH-CAM's screened stand-in single point with band energies (12 atoms, 25 k-points, bands at 3 k-points): 36 s on 16 vCPUs (AMD EPYC).", "Its runs, timed or not, include those on the perfect crystal, and any on an element, but not those behind its hull of competing phases."]}}